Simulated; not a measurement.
{"formula": "Bi2O(SO4)2", "space_group": "P-1", "property": "relaxed structure and formation energy", "method": {"name": "r²SCAN", "program": "dft", "known_error": "On oxides and halides in our tests, it missed measured formation enthalpies by 0.07 eV per atom and volumes by 1% on average. Its competing phases and elements may have used any of our builds. Put on one zero, their energies agreed within 0.13 meV per atom in nine of ten, but about one magnetic run in fifty ended in another state."}, "notes": ["The values with spin–orbit coupling rest on a further run, with no atom moved. All the others leave it out. In our tests on four compounds of Pb, formation energies lay 0.12 eV per atom below measured enthalpies on average without the coupling, and 0.03 below with it.", "The hull is built from a list of measured and predicted phases of these elements, in the same method. Most of those were relaxed by a learned potential and then loosely by DFT, which in a few left the potential's cell as it was.", "Without spin–orbit coupling, which lowers free atoms of Tl, Pb, Bi and Po, the cohesive energy is too high.", "A label such as Bi1 counts that element's sites, in the structure's order.", "The formation energy is relative to rhombohedral Bi, orthorhombic S₈ and O₂ molecules.", "Our list of phases has no other structure of this formula, so none was compared.", "With spin–orbit coupling a gap in r²SCAN is usually too narrow, so it needn't be nearer the real one than the gap without."], "caution": "Some of these results are doubtful; see the notes after them.", "structure": {"cell": {"a": 6.752, "b": 11.268, "c": 14.283, "alpha": 79.68, "beta": 88.19, "gamma": 89.53}, "sites": [["Bi", "2i", 0.1561, 0.0062, 0.3629], ["Bi", "2i", 0.1679, 0.4571, 0.8447], ["Bi", "2i", 0.2242, 0.1359, 0.8696], ["Bi", "2i", 0.2493, 0.3676, 0.6217], ["Bi", "2i", 0.321, 0.2688, 0.0888], ["Bi", "2i", 0.3195, 0.7034, 0.6257], ["S", "2i", 0.1844, 0.8133, 0.8141], ["S", "2i", 0.2005, 0.314, 0.3298], ["S", "2i", 0.2562, 0.6675, 0.401], ["S", "2i", 0.263, 0.9462, 0.1152], ["S", "2i", 0.3176, 0.5728, 0.0793], ["S", "2i", 0.3354, 0.0822, 0.5839], ["O", "2i", 0.0215, 0.7765, 0.8841], ["O", "2i", 0.0411, 0.2915, 0.404], ["O", "2i", 0.0951, 0.5971, 0.3708], ["O", "2i", 0.1068, 0.8897, 0.0689], ["O", "2i", 0.1071, 0.8706, 0.7199], ["O", "2i", 0.1293, 0.3758, 0.2386], ["O", "2i", 0.1633, 0.6255, 0.1334], ["O", "2i", 0.1832, 0.7876, 0.4147], ["O", "2i", 0.1959, 0.0097, 0.5352], ["O", "2i", 0.1947, 0.3043, 0.7694], ["O", "2i", 0.1811, 0.9776, 0.206], ["O", "2i", 0.2153, 0.1269, 0.6594], ["O", "2i", 0.2266, 0.4677, 0.042], ["O", "2i", 0.2326, 0.2783, 0.9486], ["O", "2i", 0.2533, 0.5237, 0.6871], ["O", "2i", 0.2906, 0.1943, 0.3148], ["O", "2i", 0.2959, 0.703, 0.7941], ["O", "2i", 0.3245, 0.06, 0.0509], ["O", "2i", 0.3233, 0.8918, 0.8497], ["O", "2i", 0.327, 0.6018, 0.4952], ["O", "2i", 0.3646, 0.3808, 0.3634], ["O", "2i", 0.3842, 0.6607, 0.9955], ["O", "2i", 0.4159, 0.1832, 0.5157], ["O", "2i", 0.4225, 0.6781, 0.3308], ["O", "2i", 0.4301, 0.8624, 0.135], ["O", "2i", 0.4826, 0.5243, 0.1399], ["O", "2i", 0.4943, 1.0007, 0.6275]], "relaxed_in": "r²SCAN", "before_relaxation": {"source": "a measured one from the Crystallography Open Database", "space_group": "P-1", "cell": {"a": 6.739, "b": 11.184, "c": 14.175, "alpha": 80.08, "beta": 88.46, "gamma": 89.52}, "sites": [["Bi", "2i", 0.1608, 0.0084, 0.3611], ["Bi", "2i", 0.1711, 0.4603, 0.8441], ["Bi", "2i", 0.2353, 0.1381, 0.8632], ["Bi", "2i", 0.254, 0.3729, 0.6189], ["Bi", "2i", 0.323, 0.2669, 0.0868], ["Bi", "2i", 0.3234, 0.7079, 0.6246], ["S", "2i", 0.1837, 0.8125, 0.8191], ["S", "2i", 0.1985, 0.3136, 0.3323], ["S", "2i", 0.2536, 0.6655, 0.3996], ["S", "2i", 0.2604, 0.946, 0.1159], ["S", "2i", 0.3146, 0.5708, 0.0809], ["S", "2i", 0.3366, 0.0778, 0.5863], ["O", "2i", 0.023, 0.762, 0.8907], ["O", "2i", 0.038, 0.2873, 0.4032], ["O", "2i", 0.095, 0.5963, 0.3706], ["O", "2i", 0.096, 0.892, 0.0766], ["O", "2i", 0.106, 0.871, 0.7262], ["O", "2i", 0.127, 0.3788, 0.2426], ["O", "2i", 0.158, 0.6251, 0.1337], ["O", "2i", 0.185, 0.7878, 0.4111], ["O", "2i", 0.199, 0.0026, 0.5385], ["O", "2i", 0.199, 0.31, 0.7667], ["O", "2i", 0.201, 0.983, 0.2043], ["O", "2i", 0.216, 0.1276, 0.6594], ["O", "2i", 0.221, 0.4637, 0.0443], ["O", "2i", 0.238, 0.2781, 0.946], ["O", "2i", 0.2573, 0.5285, 0.6857], ["O", "2i", 0.29, 0.1957, 0.3117], ["O", "2i", 0.299, 0.7052, 0.794], ["O", "2i", 0.316, 0.0579, 0.0478], ["O", "2i", 0.322, 0.8873, 0.8592], ["O", "2i", 0.325, 0.6019, 0.4967], ["O", "2i", 0.363, 0.3798, 0.3679], ["O", "2i", 0.383, 0.6561, 0.9955], ["O", "2i", 0.417, 0.1782, 0.5154], ["O", "2i", 0.419, 0.6739, 0.3291], ["O", "2i", 0.42, 0.8602, 0.1314], ["O", "2i", 0.478, 0.5267, 0.1463], ["O", "2i", 0.493, 0.9956, 0.6323]]}}, "values": {"formation_energy_eV_per_atom": -1.482, "energy_above_hull_meV_per_atom": 0, "cohesive_energy_eV_per_atom": 4.25, "band_gap_eV": 4.37, "gap_is_direct": false, "least_direct_gap_eV": 4.39, "density_g_per_cm3": 5.84, "volume_Å3_per_atom": 13.7, "magnetic_order": "none", "formation_energy_with_spin_orbit_eV_per_atom": -1.403, "band_gap_with_spin_orbit_eV": 3.5, "least_direct_gap_with_spin_orbit_eV": 3.53, "dimensions_of_bonding": 3, "is_polar": false, "nearest_neighbours_Å": {"S–O": 1.45, "Bi–O": 2.09}, "neighbours": {"Bi1": "8 O at 2.29 to 2.99 Å [1 more O at 3.45 Å]", "Bi2": "8 O (5 at 2.19 to 2.42 and 3 at 2.87 to 2.88 Å) [1 more O at 3.26 Å]", "Bi3 and Bi4": "7 O (4 at 2.12 to 2.38 and 3 at 2.68 to 3.02 Å) [1 more O at 3.26 to 3.32 Å]", "Bi5": "6 O (5 at 2.09 to 2.51 and 1 at 2.90 Å) [1 more O at 3.05 Å]", "Bi6": "7 O (5 at 2.10 to 2.48 and 2 at 2.79 to 2.86 Å) [2 more O at 3.09 to 3.16 Å]", "S1, S2, S3, S4, S5 and S6": "4 O at 1.45 to 1.52 Å", "O1, O2, O3, O4, O7, O8, O11, O16, O21, O22, O24, O25, O26 and O27": "1 S at 1.46 to 1.52 Å and 1 Bi at 2.29 to 2.48 Å (S–O–Bi 120 to 161°)", "O5, O13, O17 and O20": "1 S at 1.49 to 1.52 Å and 2 Bi (1 at 2.31 to 2.45 and 1 at 2.86 to 2.96 Å)", "O6 and O23": "1 S at 1.45 to 1.46 Å and 2 Bi at 2.79 to 2.98 Å", "O9 and O18": "1 S at 1.49 to 1.52 Å and 2 Bi at 2.49 to 2.74 Å", "O10, O14 and O15": "3 Bi at 2.09 to 2.33 Å", "O12": "1 S at 1.49 Å and 3 Bi (1 at 2.68, 1 at 2.99 and 1 at 3.02 Å)", "O19": "1 S at 1.46 Å and 1 Bi at 2.89 Å (S–O–Bi 122°)"}, "shortest_distances_of_other_pairs_Å": {"Bi–Bi": 3.54}, "lowest_mixture_of_other_formulas": [{"formula": "Bi2(SO4)3", "space_group": "C2/c", "share_of_atoms": 0.654, "formation_energy_eV_per_atom": -1.469, "structure_is_from": "the Materials Project"}, {"formula": "Bi2O2(SO4)", "space_group": "C2/c", "share_of_atoms": 0.346, "formation_energy_eV_per_atom": -1.479, "structure_is_from": "OQMD"}], "energy_above_that_mixture_meV_per_atom": -10}, "measured": ["The calculation began from the structure of COD 9017701 (Mineralogical Magazine 79, 597, 2015).", "Measured: volume 13.49 Å³/atom (diffraction)."], "notes_on_the_results": {"notes": ["DFT reaches this structure both by itself and after a learned potential has taken the relaxation's first steps. No distortion of lower symmetry was looked for, except any that an order of spins or orbitals brings, so the crystal may be unstable against one.", "Through its 6 to 8 O, each Bi shares edges with 1 to 4 Bi and 0 to 1 S, and corners with 1 to 3 Bi and 3 to 6 S. Through its 4 O, S1 shares an edge with 1 Bi, and corners with 4 Bi. Through their 4 O, S2 to S5 each share corners with 5 Bi. Through its 4 O, S6 shares edges with 2 Bi, and corners with 4 Bi.", "The relaxed crystal is itself among the listed phases, and the Materials Project or the COD lists a sample in its space group.", "No moments survive from a start with parallel spins.", "The band gap is indirect, from Γ to the zone-boundary point k = (0.5, 0, 0.5). The least direct gap lies at the zone-boundary point k = (0.5, 0, 0.5). Here k is in the reciprocal axes of the conventional cell.", "Its band edges weren't searched for again with spin–orbit coupling, so its gap with that may be too wide.", "Without spin–orbit coupling, a wide gap in r²SCAN of an oxide of Bi is typically within about 10% of the measured edge of absorption."]}, "run_times": {"relaxation_and_ground_state": ["The learned potential PET-MAD, first guess at the structure, which DFT may not use (78 atoms): 26 s on 4 vCPUs (Intel Xeon).", "r²SCAN single point, 4 runs (78 atoms): from 15 s (8 k-points) to 54 s (48 k-points) on 16 vCPUs (AMD EPYC), summing to 2.3 min.", "r²SCAN relaxation, 2 runs (78 atoms, 8 steps): 39 s (8 k-points) and 41 s (12 k-points) on 16 vCPUs (AMD EPYC).", "r²SCAN single point with band energies, 3 runs (78 atoms, 12 k-points): from 29 s (bands at 15 k-points) to 81 s (bands at 74 k-points) on 16 vCPUs, summing to 3.1 min.", "r²SCAN+SOC single point with band energies (78 atoms, 8 k-points, bands at 9 k-points): 94 s on 16 vCPUs (AMD EPYC).", "Together these used 2.2 vCPU-hours."]}}